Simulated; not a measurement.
{"formula": "Ba2Mg3Ag2", "space_group": "C2/m", "property": "magnetic ground state among collinear orders", "method": {"name": "r²SCAN", "program": "dft", "known_error": "On metals with no moment on V to Ni or in an f shell in our tests, it told rightly whether a magnet has a net moment or is an antiferromagnet in 4 of 7, gave moments to 7 of 18 that have no magnetic order, and made weak magnets' moments several times too large. Its competing phases and elements may have used any of our builds. Put on one zero, their energies agreed within 0.13 meV per atom in nine of ten, but about one magnetic run in fifty ended in another state."}, "notes": ["The moments are spins alone, and a site's is that within a sphere whose radius is about 0.4 of its atom's shortest bond.", "A label such as Mg1 counts that element's sites, in the structure's order.", "The polarisation is averaged over about 0.1 eV."], "caution": "Some of these results are doubtful; see the notes after them.", "values": {"magnetic_order": "ferromagnetic", "kind_of_order_is_decided_in_this_method": false, "net_moment_μB_per_formula_unit": 0.34, "magnetisation_T": 0.019, "site_moments_μB": {"Ba": 0.03, "Mg1": 0.03}, "spin_polarisation_at_fermi_level_percent": 4, "list_of_orders": [{"order": "parallel spins", "energy_meV_per_magnetic_atom": 0}, {"order": "no moments", "energy_meV_per_magnetic_atom": 2.4}]}, "structure": {"cell": {"a": 12.195, "b": 4.619, "c": 8.512, "beta": 118.73}, "sites": [["Ba", "4i", 0.3634, 0, 0.2296], ["Mg", "2a", 0, 0, 0], ["Mg", "4i", 0.1487, 0, 0.4284], ["Ag", "4i", 0.3663, 0, 0.7896]], "relaxed_in": "r²SCAN", "starting_structure": "a calculated one from the Alexandria database"}, "ground_state": {"method": "r²SCAN", "program": "dft", "energy_above_hull_meV_per_atom": 18}, "notes_on_the_results": {"notes": ["By their coarse meshes of k-points, the list's energies can be several meV off.", "The magnetic order is undecided, since the lowest states are too close to rank with confidence. One of them has no moments, and the values are for another. DFT often gives a metal weak moments that the real one lacks, so this one's may not be real.", "No state is clearly lower than this one, of those found from seven collinear starts. The list's distances and energies, per magnetic atom, are from rougher runs with fewer k-points, on the structure relaxed from parallel spins. With the full k-points, and relaxed only where that promised a gain, the best other state lies 2.0 meV per magnetic atom higher. Most of the moment lies outside the spheres of the atoms that count as magnetic, so these energies aren't couplings between those atoms' spins. One rougher run, whose opposed spins are slight within the atomic spheres, ended 0.5 meV per magnetic atom above parallel spins, and isn't counted among the other states. The atoms that count as magnetic here are all of the Ba and 1/3 of the Mg."]}}